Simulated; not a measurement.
{"formula": "In2TiF8", "space_group": "C2/m", "property": "band gap under pressure", "method": {"name": "r²SCAN+U+rVV10 (U = 1.4 eV on Ti), from cells of slightly less and more volume with the shape and atoms relaxed, at 0 K", "program": "dft", "known_error": "In our tests of r²SCAN on nine mostly stiff crystals without moments, the gap's dE/d ln V was on average 1.0 eV from the measured one and its dE/dP 7 meV per GPa, though a soft crystal's error per GPa can be many times that."}, "notes": ["The remaining notes are on the crystal's structure and ground state.", "In our tests on five chlorides and bromides, the gap in r²SCAN with a U was up to 1.5 eV too narrow. We have tested no fluoride, whose gap may be several eV too narrow."], "caution": "Some of these results are doubtful; see the notes after them.", "structure": {"cell": {"a": 10.619, "b": 4.841, "c": 6.518, "beta": 93.16}, "sites": [["In", "4i", 0.1239, 0, 0.4779], ["Ti", "2a", 0, 0, 0], ["F", "4i", 0.1389, 0, 0.8278], ["F", "4i", 0.3133, 0, 0.4585], ["F", "8j", 0.0833, 0.2499, 0.1786]], "relaxed_in": "r²SCAN+U+rVV10 (U = 1.4 eV on Ti)", "starting_structure": "a calculated one from the Alexandria database"}, "values": {"gap_slope_with_pressure_meV_per_GPa": -9.0, "gap_slope_with_log_volume_eV": 0.37, "least_direct_gap_slope_with_log_volume_eV": -0.53, "hydrostatic_bulk_modulus_GPa": 41.5}, "ground_state": {"method": "r²SCAN+U+rVV10", "program": "dft", "energy_above_hull_meV_per_atom": 131, "band_gap_eV": 2.2, "magnetic_order": "none"}, "notes_on_the_results": {"notes": ["With 2% less and more volume (steps of 0.02 in ln V), and the shape and atoms relaxed, the pressure changes by +0.87 and −0.78 GPa, which is a bulk modulus of 41.5 GPa. Each 1% of volume changes a by 0.49%, b by 0.33% and c by 0.19%, and the angles too.", "The r²SCAN+U+rVV10 gap changes by −9 meV when squeezed and by +6 meV when stretched, so dE/d ln V is 0.37 eV and dE/dP is −9.0 meV per GPa.", "The least direct gap changes by +10 meV when squeezed and by −12 meV when stretched, so its dE/d ln V is −0.53 eV and its dE/dP is 12.9 meV per GPa.", "A small strain leads to a lower energy, so the structure may be unstable, and these results are for it with its symmetry kept.", "A slope of under 1 eV in the volume is within the method's error, so even its sign is unsure."]}, "run_times": {"this_property": ["r²SCAN+U+rVV10 relaxation in a fixed cell, 9 runs (11 atoms, 240 k-points): from 8 s (3 steps) to 18 s (6 steps) on 16 vCPUs, summing to 1.9 min.", "r²SCAN+U+rVV10 single point with band energies, 3 runs (11 atoms, 240 k-points): from 4 s (bands at 65 k-points) to 9 s (bands at 64 k-points) on 16 vCPUs, summing to 21 s.", "Together these used 37 vCPU-minutes."]}}